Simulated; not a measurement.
{"formula": "TcO3Cl", "space_group": "P2_1/c", "property": "band gap", "method": {"name": "HSE06, without phonons or spin–orbit coupling, but for the values that name the coupling", "program": "dft", "known_error": "In our tests on crystals of molecules or rare-gas atoms, HSE06's gap was 2 to 4.6 eV narrower than our G₀W₀'s and 3.8 narrower than one measured band gap, though 0.3 above one edge of absorption."}, "notes": ["HSE06's band edges were sought on its k-mesh, at points where the ground state's bands lie at or near their edges, and where its own levels pointed to a narrower gap. So a place that symmetry doesn't fix is usually taken from those bands, and is only rough.", "Coordinates of k are in the reciprocal axes of the conventional cell."], "values": {"band_gap_eV": 4.36, "gap_type": "indirect", "valence_top_at": "zone-boundary point k = (0.5, 0, 0)", "conduction_bottom_at": "Γ", "least_direct_gap_eV": 4.4, "least_direct_gap_at": "near k = (0.07, 0, −0.05)", "band_gap_with_spin_orbit_eV": 4.35}, "structure": {"cell": {"a": 5.552, "b": 8.701, "c": 8.847, "beta": 123.05}, "sites": [["Tc", "4e", 0.0781, 0.2229, 0.274], ["O", "4e", 0.0782, 0.1598, 0.4538], ["O", "4e", 0.2096, 0.0974, 0.8189], ["O", "4e", 0.2627, 0.7294, 0.4042], ["Cl", "4e", 0.3497, 0.0666, 0.2292]], "relaxed_in": "r²SCAN+rVV10", "starting_structure": "a guess, made by putting other elements into another crystal's structure, and relaxing or resizing it with learned potentials"}, "ground_state": {"method": "r²SCAN+rVV10", "program": "dft", "energy_above_hull_meV_per_atom": 0, "band_gap_eV": 3.33, "magnetic_order": "none"}, "notes_on_the_results": {"notes": ["The gap with spin–orbit coupling is HSE06's, less the 0.01 eV that the coupling takes from the gap in r²SCAN on this structure."]}, "run_times": {"this_property": ["HSE06 single point with band energies (20 atoms, 20 k-points, bands at 8 k-points): 22 s on 16 vCPUs (AMD EPYC).", "r²SCAN single point (20 atoms, 24 k-points): 18 s on 4 vCPUs (Intel Xeon).", "r²SCAN single point (20 atoms, 120 k-points): 4 s on 16 vCPUs (AMD EPYC).", "r²SCAN single point with band energies, 2 runs (20 atoms, 24 k-points): 10 s (bands at 30 k-points) and 20 s (bands at 74 k-points) on 16 vCPUs.", "r²SCAN single point with band energies (20 atoms, 24 k-points, bands at 20 k-points): 18 s on 4 vCPUs (Intel Xeon).", "r²SCAN+SOC single point with band energies (20 atoms, 24 k-points, with a search for the band edges over many further k-points): 36 s on 16 vCPUs (Intel Xeon).", "Together these used 27 vCPU-minutes.", "Of these, the runs added for a study of the band edges with spin–orbit coupling (methods run: r²SCAN, r²SCAN+SOC) used 21 vCPU-minutes.", "A calculation may also rest on runs that weren't added for it."]}}